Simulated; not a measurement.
{"formula": "La5Ag2Sb", "space_group": "I4/mcm", "property": "magnetic ground state among collinear orders", "method": {"name": "r²SCAN", "program": "dft", "known_error": "On metals with no moment on V to Ni or in an f shell in our tests, it told rightly whether a magnet has a net moment or is an antiferromagnet in 4 of 7, gave moments to 7 of 18 that have no magnetic order, and made weak magnets' moments several times too large. Its competing phases and elements may have used any of our builds. Put on one zero, their energies agreed within 0.13 meV per atom in nine of ten, but about one magnetic run in fifty ended in another state."}, "notes": ["The moments are spins alone, and a site's is that within a sphere whose radius is about 0.4 of its atom's shortest bond.", "A label such as La1 counts that element's sites, in the structure's order.", "The values with spin–orbit coupling rest on a further run, with no atom moved and the spins started along c. All the others leave it out.", "The polarisation is averaged over about 0.1 eV."], "caution": "Some of these results are doubtful; see the notes after them.", "structure": {"cell": {"a": 8.601, "c": 13.449}, "sites": [["La", "4c", 0, 0, 0], ["La", "16l", 0.1584, 0.6584, 0.149], ["Ag", "8h", 0.37, 0.87, 0], ["Sb", "4a", 0, 0, 0.25]], "relaxed_in": "r²SCAN", "starting_structure": "a calculated one from the Alexandria database"}, "values": {"magnetic_order": "ferromagnetic", "kind_of_order_is_decided_in_this_method": true, "net_moment_μB_per_formula_unit": 1.45, "magnetisation_T": 0.068, "site_moments_μB": {"La1": 0.15, "La2": 0.11}, "spin_polarisation_at_fermi_level_percent": 2, "with_spin_orbit": {"sizes_of_spin_moments_μB": {"La": 0.13}, "net_spin_moment_μB_per_formula_unit": 1.58}, "without_it_on_the_same_k_points": {"sizes_of_spin_moments_μB": {"La": 0.13}, "net_spin_moment_μB_per_formula_unit": 1.59}, "list_of_orders": [{"order": "parallel spins", "energy_meV_per_magnetic_atom": 0}, {"order": "no moments", "energy_meV_per_magnetic_atom": 6.4}]}, "ground_state": {"method": "r²SCAN", "program": "dft", "energy_above_hull_meV_per_atom": 41}, "notes_on_the_results": {"notes": ["By their coarse meshes of k-points, the list's energies can be several meV off.", "DFT often gives a metal weak moments that the real one lacks, so this one's may not be real.", "This is the lowest state found from eight collinear starts. The list's distances and energies, per La, are from rougher runs with fewer k-points, on the structure relaxed from parallel spins. With the two compared states relaxed and with the full k-points, the best other state lies 5.1 meV per La higher."]}}